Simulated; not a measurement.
{"property": "core-level binding energies and their shifts (XPS)", "surface": "α-cristobalite SiO₂(101) with 4.9 single silanols per nm²", "species": "What this step leaves on the surface.", "step": "Co-reactant's ligand exchange, on α-cristobalite SiO₂(101) with 4.9 single silanols per nm²: first MgCp₂ binds at O–H and loses Cp as CpH; and in this step NH₃ replaces the grafted group's Cp with NH₂, releasing CpH", "equation": "O–Mg(C₅H₅)* + NH₃ → O–Mg(NH₂)* + CpH", "notation": "A star marks what is bound to the surface. The atoms before a grafted atom count the surface's hydrogens that its ligands have taken, and it may be bonded to more. Cp is cyclopentadienyl.", "molecules": ["MgCp₂, bis(cyclopentadienyl)magnesium", "NH₃, ammonia", "CpH, cyclopentadiene"], "structure_from": "r²SCAN+rVV10 in our DFT code relaxed it, after a search with a learned potential. Nothing here shows that the step occurs, and the product may have lower forms.", "series": ["Core levels after a step on α-cristobalite SiO₂(101) with 4.9 single silanols per nm²: first M(C₅H₅)₂ binds at O–H and loses Cp as CpH; and in this step NH₃ replaces the grafted group's Cp with NH₂, releasing CpH, changing the central atom M", "Core levels after a step on α-cristobalite SiO₂(101) with 4.9 single silanols per nm²: first MgL₂ binds at O–H and loses L as HL; and in this step NH₃ replaces the grafted group's L with NH₂, releasing HL, changing the ligand L", "Core levels after a step on α-cristobalite SiO₂(101) with 4.9 single silanols per nm²: first MgCp₂ binds at O–H and loses Cp as CpH; and in this step HY replaces the grafted group's Cp with Y, releasing CpH, changing the molecule HY"], "slab": "The slab was cut from the bulk crystal, with two sheets of tetrahedra. Its lowest layers are held at the bulk's places, and their cut bonds are capped with H. Its top was annealed with the learned potential PET-MAD-S 1.6, and r²SCAN+rVV10 then chose among several forms. Here its cell has 64 O, 32 Si, 17 H, Mg and N in all, on 1.63 nm², which makes 0.61 of the added species per nm².", "definition": "A binding energy is the energy that takes one electron out of that atom's core shell, with the other electrons relaxed and the nuclei held, as in the main line of an X-ray photoelectron spectrum (XPS). It counts from the clean face's vacuum level, with the substrate's own lines held where they are on the clean face, as spectra are aligned in practice. A measured spectrum counts from the sample's Fermi level, and so lies several eV lower, so it's the distances between the lines here, the substrate's included, that compare with one. A shift is this line less the other, so that a positive one is a higher binding energy. Its initial-state part is the change in the depth of the shell's Kohn–Sham level without a hole, and its final-state part is the rest, which is negative where the hole is better screened. Satellites, multiplets and vibrations are left out.", "method": "Plane-wave PAW DFT in VASP 6.6.1, in r²SCAN, HSE06 and PBEsol, all on that one structure, with a cutoff of 450 eV, real-space projectors, Gaussian smearing of 0.05 eV, the Γ point, and the Coulomb kernel cut off across the vacuum. The PAW files are O, Si_GW, H, Mg_GW and N_GW. Each energy is the difference of two self-consistent total energies, with and without the hole (ΔSCF). The hole is spherical and has no spin, and the rest of the core is frozen. The runs have no spin. The electron leaves the slab. Our own classical correction turns the thin slab, with a hole in every cell, into a thick solid with one hole. It treats the hole as a charge in a layered dielectric (after Komsa and Pasquarello, Phys. Rev. Lett. 110, 095505, 2013), whose permittivity is the slab's own answer to a field in r²SCAN. With a hole the bands' fillings are held, with few or no empty bands, so VASP's warnings of too few bands and of their order are expected. The energy is minimised until a step gains under 3 meV, or for at most 16 steps (twice, if those still gain over 30), in PBEsol from the ground state's orbitals, and then in each other functional from the last one's. That aims at the state which grows out of the ground state, though where the hole pulls an empty level down, electrons can drift into it. Charges are Bader's, from critic2, and count the hole's own. They're only a rough guide to a shift, since a hole makes its atom's basin swell, and the border between two atoms of one element moves easily. So a species' gain of Bader electrons overstates what the hole draws from the slab, most of all where its atom is bonded to the surface. A bond here is a distance within about 0.4 Å of the sum of two covalent radii.", "scale": "The calculation gives only differences, so each functional is made to match one measured line of each element, which no shift depends on: Mg 2p3/2 at 49.5 eV from the Fermi level in magnesium (as given by the X-Ray Data Booklet), with HSE06 made to match r²SCAN on MgCp2 gas instead; N 1s at 405.52 eV in NH3 gas (as given by Jana and Herbert, 2023); O 1s at 539.9 eV in H2O gas (as given by Ozaki et al., 2016); Si 2p3/2 at 107.1 eV in SiH4 gas (our estimate from the 107.3 eV that Ozaki et al., 2016 give for Si 2p, which we take for the doublet's centre). ", "known_errors": "Our lab check was on OH, water and small molecules on oxides, half of them on TiO₂. r²SCAN missed 14 measured shifts between two lines of one element in one sample by 0.30 eV on average, or 11% of their mean size (HSE06 by 0.31 eV and PBEsol by 0.29 eV), and by 1.1 at most, and had the right sign in 14 of the 14 of 0.2 eV or more. It missed 4 distances between lines of unlike elements by 0.34 eV on average, or 0.16% (HSE06 by 0.26 eV and PBEsol by 0.53 eV), and by 0.5 at most. That met our own marks. It had no case like this one, with such a species on this sort of substrate, so these values' errors may be larger. The scale of Mg is set in a metallic crystal, and carries over to other materials less well. On such scales r²SCAN's binding energies of gases were off from measurements by -0.1 to +0.1 eV for Sn, -1.2 to -0.3 eV for Ti, -1.1 to -0.3 eV for Cr, +0.3 to +0.4 eV for Fe and +0.2 to +0.9 eV for Co (at most 0.3%), and no other element was tested. A distance between such a line and another element's has that error too, and shifts between like compounds should be surer. On the molecules by which we chose the PAW files, r²SCAN's shifts differed on average from those of all-electron PySCF, whose whole core relaxes, by 0.29 eV for Mg (12%; 4 molecules; 0.07 eV in the final-state part alone), 0.04 eV for N (1%; 8 molecules; 0.02 eV in the final-state part alone), 0.03 eV for O (2%; 8 molecules; 0.05 eV in the final-state part alone) and 0.18 eV for Si (7%; 6 molecules; 0.11 eV in the final-state part alone). In tests on a few insulators and semiconductors, a line moved by 0.03 eV on average and 0.16 at most with the holes twice as far apart, at the same coverage (21 holes, in PBEsol); by 0.03 eV on average and 0.10 at most with a thicker slab (9 holes, in PBEsol); by 0.01 eV on average and 0.08 at most with a finer k-mesh (15 holes, in PBEsol); by 0.03 eV on average and 0.13 at most with a cutoff of 600 eV and exact projectors (9 holes, in r²SCAN). Between our thin slabs of one compound, the distance of the substrate's own lines from each other varies by up to about 0.4 eV (0.7 in SrTiO₃). No shift of a surface species from a free molecule was checked against measurements, and such a one also has the error of the face's vacuum level. The lines are for this coverage, and include the field of the species in the other cells. In three PBEsol tests outside metals, a quarter of the coverage moved a line by 0.14 to 0.37 eV, or 14 to 27% of the species' change to the vacuum level. A line also depends on its structure: bonds 0.02 Å shorter moved one molecule's Hf 4f by 0.22 eV.", "doubts_on_the_structure": ["Each line's atom is described by its bonds in the structure that was used."], "substrate": {"about": "Its own lines are of a hole on one atom near the clean slab's middle, which is only 4 Å under its outermost atoms, moved by their initial-state shifts to the mean of that element's atoms there.", "binding_energy_eV": {"Si 2p3/2": {"r²SCAN": 108.64, "HSE06": 108.69, "PBEsol": 108.4}, "O 1s": {"r²SCAN": 537.97, "HSE06": 537.95, "PBEsol": 537.94}}, "electronic_permittivity_in_the_slab's_middle_in_r²SCAN": 2.2, "change_of_the_vacuum_level_from_the_clean_face's_in_r²SCAN_eV": 0.08}, "lines": [{"line": "Mg 2p3/2", "atom": "Mg1", "which_is": "Mg in H2MgN, bonded to N, and to 2 O of the surface", "atoms_like_it_with_itself": 1, "bond_lengths_ang": {"N": [1.9], "surface O": [1.88, 2.06]}, "height_over_the_clean_face's_outermost_heavy_atom_ang": 0.9, "binding_energy_eV": {"r²SCAN": 56.35, "HSE06": 56.5, "PBEsol": 56.23}, "shifts": [{"from": "free MgCp2's Mg bonded to 10 C", "eV": {"r²SCAN": -0.31, "HSE06": -0.16, "PBEsol": -0.27}, "initial-state_part_in_r²SCAN_eV": -0.43, "final-state_part_in_r²SCAN_eV": 0.12}], "in_r²SCAN": {"bader_charge_without_and_with_the_hole_e": [1.67, 2.26], "species'_gain_of_bader_electrons_with_the_hole": 0.21, "correction_for_the_hole's_images_already_included_eV": 2.19}}, {"line": "N 1s", "atom": "N2", "which_is": "N in H2MgN, bonded to 2 H and Mg", "atoms_like_it_with_itself": 1, "bond_lengths_ang": {"H": [1.01, 1.01], "Mg": [1.9]}, "height_over_the_clean_face's_outermost_heavy_atom_ang": 2.7, "binding_energy_eV": {"r²SCAN": 402.34, "HSE06": 402.37, "PBEsol": 402.44}, "shifts": [{"from": "free NH3's N bonded to 3 H", "eV": {"r²SCAN": -3.18, "HSE06": -3.15, "PBEsol": -3.08}, "initial-state_part_in_r²SCAN_eV": -1.47, "final-state_part_in_r²SCAN_eV": -1.71}], "in_r²SCAN": {"bader_charge_without_and_with_the_hole_e": [-1.57, -1.29], "species'_gain_of_bader_electrons_with_the_hole": 0.07, "correction_for_the_hole's_images_already_included_eV": 2.36}}, {"line": "O 1s", "atom": "O3", "which_is": "surface O bonded to H and Si, and to Mg of the species", "atoms_like_it_with_itself": 1, "bond_lengths_ang": {"H": [0.96], "Si": [1.66], "species Mg": [2.06]}, "height_over_the_clean_face's_outermost_heavy_atom_ang": 0.0, "binding_energy_eV": {"r²SCAN": 539.88, "HSE06": 539.88, "PBEsol": 539.76}, "shifts": [{"from": "the substrate's own line", "eV": {"r²SCAN": 1.9, "HSE06": 1.92, "PBEsol": 1.82}, "initial-state_part_in_r²SCAN_eV": 1.34, "final-state_part_in_r²SCAN_eV": 0.56}], "in_r²SCAN": {"bader_charge_without_and_with_the_hole_e": [-1.46, -0.91], "correction_for_the_hole's_images_already_included_eV": 2.08}}, {"line": "O 1s", "atom": "O4", "which_is": "surface O bonded to Si, and to Mg of the species", "atoms_like_it_with_itself": 1, "bond_lengths_ang": {"Si": [1.59], "species Mg": [1.88]}, "height_over_the_clean_face's_outermost_heavy_atom_ang": -0.3, "binding_energy_eV": {"r²SCAN": 536.35, "HSE06": 536.31, "PBEsol": 536.41}, "shifts": [{"from": "the substrate's own line", "eV": {"r²SCAN": -1.62, "HSE06": -1.64, "PBEsol": -1.53}, "initial-state_part_in_r²SCAN_eV": -1.4, "final-state_part_in_r²SCAN_eV": -0.22}], "in_r²SCAN": {"bader_charge_without_and_with_the_hole_e": [-1.6, -0.87], "correction_for_the_hole's_images_already_included_eV": 2.02}}], "agreement_of_the_functionals": {"shifts_whose_sign_they_agree_on": 4, "shifts_whose_sign_they_disagree_on": 0, "their_mean_span": "0.12 eV, or 7% of the shifts' mean size"}, "clean_face's_top_atoms'_binding_energies_in_r²SCAN_eV": ["O bonded to H and Si, 0.3 Å deep: 538.52", "O bonded to 2 Si, 1.3 Å deep: 538.13", "O bonded to 2 Si, 1.9 Å deep: 538.04", "O bonded to 2 Si, 2.9 Å deep: 537.98"], "structure": {"about": "In Å, with z along the outward normal. The atoms with lines are numbered, and the rest of the species and the slab's nearest atoms follow.", "cell_ang": [[12.857, 0.0, 0.0], [-2.052, 12.692, 0.0], [0.0, 0.0, 22.0]], "atoms": ["Mg1 0.00 0.00 0.00", "N2 0.57 -0.38 1.77", "O3 1.78 0.58 -0.85", "O4 -1.41 0.29 -1.22", "H 1.26 0.16 2.27", "H 0.13 -0.98 2.46", "H 2.50 0.19 -0.35", "Si -1.71 -0.41 -2.61", "Si 2.10 1.24 -2.34", "H -1.79 2.55 -0.93", "O 0.74 2.04 -2.66", "O -1.20 0.58 -3.82", "O -0.89 -1.82 -2.73", "O 3.37 2.21 -2.22", "O 2.31 0.06 -3.41", "O -3.25 -0.83 -2.91", "Si -0.43 1.99 -3.80", "O -1.98 3.50 -0.93", "O 2.08 -2.97 -1.17"]}, "run_times": ["the ground state of a slab in VASP, in PBEsol and then r²SCAN and then HSE06, with its answer to a field (115 atoms): 1,609 s on 16 vCPUs (AMD EPYC).", "a core hole of a slab in VASP, in PBEsol and then r²SCAN and then HSE06, 4 runs (115 atoms): 593 to 694 s each on 16 vCPUs (AMD EPYC, Intel Xeon)."]}